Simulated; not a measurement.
{"material": "Nb(110) on MgO(110) (rock salt structure)", "family": "metal films on oxides and halides", "design": {"metal": "Nb(110)", "substrate": "MgO(110)"}, "interface": "Nb(110) on MgO(110) (rock salt structure)", "metal_structure": "bcc", "model": "A clean film on a clean face, at 0 K. It is strained to a common cell with at least six of its atoms to a layer, and never to a smaller one or a multiple of that, even where the two lattices match, so it usually meets the face at many different sites. The work of adhesion is the work to part them, or twice the metal's surface energy if that is less. The contact angle follows from it by the Young–Dupré equation.", "method": "r²SCAN+rVV10 with PAW at 450 eV, in the DFT code. The learned potential PET-MAD searched for the face's reconstruction and the film's placing, and DFT relaxed the lowest that it found, with the ceramic's lower half held and the film's outer layers rigid. There is no dipole correction. Each material's crystal and surface energy, and an insulator's band edges, were calculated once beforehand, and aren't among this design's timed runs.", "check_against_measurements": {"summary": "The work of adhesion was compared with published wetting, mostly read at second hand (Harding 1970, Ogino 1973, Li 1992, Gladkikh 2015, and others). Nearly all is of liquid drops, whose works were divided by 0.78, the median ratio of the liquids' measured tensions to the calculated surface energies. On 46 pairs, changes were 0.73 J/m² off, against 0.84 for predicting none, but changes of substrate alone were no better than predicting none, and Fe, Co and Ni on silica came out about 1 J/m² too low. So the least change is supported only for a change of metal. A single contact angle, fitted to all pairs, does better, at 0.60. Pairs that reacted in the laboratory were left out, though some are allowed here, such as Ti on MgO. The angle was not scored, and the height and the barrier are unchecked. Three pairs that were found later, on Y₂O₃ and BaTiO₃, were missed by 0.4 to 0.6 J/m², and leave those figures nearly as they are. Only 16 of the listed crystals were compared, so the rest are unchecked, as are films of Sb, Bi and compounds.", "properties": {"work of adhesion": {"bar": "missed, with an error in a change of 0.73 J/m² where at most 0.45 was allowed, and 73% of signs right where 80% were needed", "least_change_taken_as_resolved": "0.8 J/m²"}}, "failed": {"a work of adhesion's change between two substrates": "an error in a change of 0.68 J/m², against a bar of 0.45 and 0.60 for predicting no change"}}, "work_of_adhesion_J_per_m2": 2.17, "work_to_part_J_per_m2": 2.17, "work_to_part_before_sides_relax_J_per_m2": 2.76, "work_to_part_by_PET_MAD_J_per_m2": 1.79, "given_back_as_sides_relax_J_per_m2": {"film": 0.48, "ceramic": 0.11}, "contact_angle_degrees": 97, "metal_surface_energy_J_per_m2": 2.48, "ceramic_surface_energy_mean_of_both_faces_J_per_m2": 2.67, "first_layer_above_highest_ceramic_atom_angstrom": 2.19, "first_layer_to_nearest_ceramic_atom": {"Nb–O": {"least_angstrom": 2.14, "mean_angstrom": 2.69, "film_atoms": 11, "film_atoms_near_the_least": 6, "near_means_within_angstrom": 0.35}, "Nb–Mg": {"least_angstrom": 2.72, "mean_angstrom": 2.88, "film_atoms": 11, "film_atoms_near_the_least": 10, "near_means_within_angstrom": 0.35}}, "in_the_top_angstrom_of_a_cell_of_the_bare_face": "1 O and 1 Mg", "area_angstrom2": 87.1, "film_principal_strains": [0.0449, -0.013], "angle_as_laid_between_film_shortest_in_plane_bond_and_face_shortest_repeat_degrees": 32.2, "k_mesh": [3, 3, 1], "electron_barrier_with_HSE06_edges_eV": 2.46, "ceramic_HSE06_gap_on_its_mesh_eV": 6.61, "barrier_range_over_the_middle_atoms_eV": 0.32, "barrier_definition": "The bulk's HSE06 conduction edge, lined up on the electrostatic potential at the slab's middle atoms, less the slab's r²SCAN+rVV10 Fermi level. The range is the span of those atoms' line-ups. That span is between single sites of a thin, relaxed slab, and isn't the mean's error. In 173 test designs the innermost atoms alone moved the mean by at most about 0.25 eV.", "bulk_HSE06_and_r2SCAN_edges_seconds_on_16_CPUs": 3, "structure_relaxed_by_PET_MAD": {"cell_angstrom": [[2.966, 8.39, 0.0], [-8.899, 4.195, 0.0], [0.0, 0.0, 27.677]], "elements": ["O", "O", "O", "O", "O", "O", "O", "Mg", "Mg", "Mg", "Mg", "Mg", "Mg", "Mg", "O", "O", "O", "O", "O", "O", "O", "Mg", "Mg", "Mg", "Mg", "Mg", "Mg", "Mg", "O", "O", "O", "O", "O", "O", "O", "Mg", "Mg", "Mg", "Mg", "Mg", "Mg", "Mg", "O", "O", "O", "O", "O", "O", "O", "Mg", "Mg", "Mg", "Mg", "Mg", "Mg", "Mg", "O", "O", "O", "O", "O", "O", "O", "Mg", "Mg", "Mg", "Mg", "Mg", "Mg", "Mg", "O", "O", "O", "O", "O", "O", "O", "Mg", "Mg", "Mg", "Mg", "Mg", "Mg", "Mg", "Nb", "Nb", "Nb", "Nb", "Nb", "Nb", "Nb", "Nb", "Nb", "Nb", "Nb", "Nb", "Nb", "Nb", "Nb", "Nb", "Nb", "Nb", "Nb", "Nb", "Nb", "Nb", "Nb", "Nb", "Nb", "Nb", "Nb", "Nb", "Nb", "Nb", "Nb", "Nb", "Nb", "Nb", "Nb", "Nb", "Nb", "Nb", "Nb", "Nb", "Nb", "Nb", "Nb", "Nb"], "positions_angstrom": [[-5.936, 6.295, 5.5], [-5.936, 10.49, 5.5], [-2.969, 6.295, 5.5], [-2.969, 10.49, 5.5], [-0.003, 2.1, 5.5], [-0.003, 6.295, 5.5], [-2.969, 2.1, 5.5], [-5.935, 4.195, 5.569], [-5.935, 8.39, 5.569], [-2.969, 4.195, 5.569], [-2.969, 8.39, 5.569], [2.964, 8.39, 5.569], [-0.002, 4.195, 5.569], [-0.002, 8.39, 5.569], [-4.452, 4.196, 6.916], [-4.452, 8.391, 6.916], [-1.485, 4.196, 6.916], [-1.485, 8.391, 6.916], [-7.418, 4.196, 6.916], [1.481, 4.196, 6.916], [1.481, 8.391, 6.916], [-4.451, 6.293, 6.87], [-4.451, 10.488, 6.87], [-1.484, 6.293, 6.87], [-1.484, 10.488, 6.87], [-7.417, 6.293, 6.87], [1.482, 6.293, 6.87], [-1.484, 2.097, 6.87], [-5.933, 6.293, 8.44], [-5.933, 10.488, 8.44], [-2.966, 6.293, 8.44], [-2.966, 10.488, 8.44], [-0.0, 2.098, 8.44], [-0.0, 6.293, 8.44], [-2.966, 2.098, 8.44], [-5.933, 4.195, 8.44], [-5.933, 8.39, 8.44], [-2.966, 4.195, 8.44], [-2.966, 8.39, 8.44], [0.0, 0.0, 8.44], [0.0, 4.195, 8.44], [0.0, 8.39, 8.44], [-4.451, 4.182, 9.938], [-4.454, 8.386, 9.902], [-1.482, 4.208, 9.925], [-1.482, 8.386, 9.928], [-7.417, 4.191, 9.934], [1.484, 4.2, 9.909], [1.488, 8.404, 9.935], [-4.455, 6.28, 9.878], [-4.454, 10.49, 9.875], [-1.481, 6.296, 9.879], [-4.446, 2.087, 9.88], [-7.416, 6.284, 9.866], [1.489, 6.307, 9.884], [-1.482, 2.11, 9.88], [-5.93, 6.25, 11.368], [-5.936, 10.511, 11.384], [-2.99, 6.289, 11.42], [-2.975, 10.462, 11.409], [0.006, 2.126, 11.388], [0.037, 6.314, 11.43], [-2.96, 2.108, 11.413], [-5.934, 4.163, 11.461], [-5.95, 8.376, 11.386], [-2.998, 4.204, 11.461], [-3.001, 8.367, 11.428], [2.971, 8.411, 11.459], [0.027, 4.227, 11.436], [0.052, 8.4, 11.468], [-4.503, 4.112, 12.984], [-4.555, 8.378, 12.801], [-1.488, 4.285, 12.828], [-1.47, 8.354, 12.825], [-7.409, 4.207, 12.951], [1.526, 4.148, 12.867], [1.573, 8.49, 12.98], [-4.493, 6.315, 12.832], [-4.463, 10.423, 12.791], [-1.479, 6.325, 12.785], [-1.504, 10.402, 12.796], [-7.396, 6.302, 12.748], [1.545, 6.26, 12.849], [-1.446, 2.209, 12.796], [-7.474, 17.072, 14.951], [-5.198, 15.484, 15.302], [-3.172, 13.311, 14.949], [-9.871, 15.863, 15.154], [-7.813, 13.71, 15.24], [-5.61, 12.038, 14.907], [-3.445, 10.053, 15.507], [-10.241, 12.453, 14.948], [-8.294, 10.41, 15.541], [-2.781, 16.885, 14.844], [-9.414, 19.175, 15.527], [-7.347, 18.977, 17.541], [-5.175, 17.026, 17.514], [-3.026, 15.161, 17.405], [-9.768, 17.419, 17.497], [-7.604, 15.528, 17.509], [-5.448, 13.625, 17.429], [-3.322, 11.806, 17.465], [-10.026, 14.046, 17.532], [-7.886, 12.161, 17.495], [-5.744, 10.225, 17.424], [-3.583, 8.333, 17.553], [-7.481, 17.267, 19.847], [-5.324, 15.36, 19.847], [-3.166, 13.453, 19.847], [-9.908, 15.742, 19.847], [-7.751, 13.835, 19.847], [-5.593, 11.928, 19.847], [-3.436, 10.021, 19.847], [-10.178, 12.309, 19.847], [-8.02, 10.402, 19.847], [-2.896, 16.886, 19.847], [-9.638, 19.174, 19.847], [-7.346, 18.983, 22.177], [-5.189, 17.076, 22.177], [-3.031, 15.17, 22.177], [-9.773, 17.458, 22.177], [-7.616, 15.551, 22.177], [-5.458, 13.644, 22.177], [-3.301, 11.737, 22.177], [-10.043, 14.025, 22.177], [-7.886, 12.118, 22.177], [-5.728, 10.212, 22.177], [-3.571, 8.305, 22.177]]}, "structure_relaxed_by_DFT": {"cell_angstrom": [[2.966, 8.39, 0.0], [-8.899, 4.195, 0.0], [0.0, 0.0, 27.677]], "elements": ["O", "O", "O", "O", "O", "O", "O", "Mg", "Mg", "Mg", "Mg", "Mg", "Mg", "Mg", "O", "O", "O", "O", "O", "O", "O", "Mg", "Mg", "Mg", "Mg", "Mg", "Mg", "Mg", "O", "O", "O", "O", "O", "O", "O", "Mg", "Mg", "Mg", "Mg", "Mg", "Mg", "Mg", "O", "O", "O", "O", "O", "O", "O", "Mg", "Mg", "Mg", "Mg", "Mg", "Mg", "Mg", "O", "O", "O", "O", "O", "O", "O", "Mg", "Mg", "Mg", "Mg", "Mg", "Mg", "Mg", "O", "O", "O", "O", "O", "O", "O", "Mg", "Mg", "Mg", "Mg", "Mg", "Mg", "Mg", "Nb", "Nb", "Nb", "Nb", "Nb", "Nb", "Nb", "Nb", "Nb", "Nb", "Nb", "Nb", "Nb", "Nb", "Nb", "Nb", "Nb", "Nb", "Nb", "Nb", "Nb", "Nb", "Nb", "Nb", "Nb", "Nb", "Nb", "Nb", "Nb", "Nb", "Nb", "Nb", "Nb", "Nb", "Nb", "Nb", "Nb", "Nb", "Nb", "Nb", "Nb", "Nb", "Nb", "Nb"], "positions_angstrom": [[-5.936, 6.295, 5.5], [-5.936, 10.49, 5.5], [-2.969, 6.295, 5.5], [-2.969, 10.49, 5.5], [-0.003, 2.1, 5.5], [-0.003, 6.295, 5.5], [-2.969, 2.1, 5.5], [-5.935, 4.195, 5.569], [-5.935, 8.39, 5.569], [-2.969, 4.195, 5.569], [-2.969, 8.39, 5.569], [2.964, 8.39, 5.569], [-0.002, 4.195, 5.569], [-0.002, 8.39, 5.569], [-4.452, 4.196, 6.916], [-4.452, 8.391, 6.916], [-1.485, 4.196, 6.916], [-1.485, 8.391, 6.916], [-7.418, 4.196, 6.916], [1.481, 4.196, 6.916], [1.481, 8.391, 6.916], [-4.451, 6.293, 6.87], [-4.451, 10.488, 6.87], [-1.484, 6.293, 6.87], [-1.484, 10.488, 6.87], [-7.417, 6.293, 6.87], [1.482, 6.293, 6.87], [-1.484, 2.097, 6.87], [-5.933, 6.293, 8.44], [-5.933, 10.488, 8.44], [-2.966, 6.293, 8.44], [-2.966, 10.488, 8.44], [0.0, 2.098, 8.44], [0.0, 6.293, 8.44], [-2.966, 2.098, 8.44], [-5.933, 4.195, 8.44], [-5.933, 8.39, 8.44], [-2.966, 4.195, 8.44], [-2.966, 8.39, 8.44], [0.0, 0.0, 8.44], [0.0, 4.195, 8.44], [0.0, 8.39, 8.44], [-4.451, 4.183, 9.928], [-4.451, 8.389, 9.892], [-1.48, 4.205, 9.913], [-1.482, 8.389, 9.913], [-7.414, 4.197, 9.928], [1.489, 4.202, 9.894], [1.49, 8.408, 9.926], [-4.453, 6.282, 9.877], [-4.451, 10.495, 9.876], [-1.48, 6.297, 9.879], [-4.447, 2.088, 9.881], [-7.412, 6.289, 9.872], [1.491, 6.31, 9.878], [-1.481, 2.112, 9.881], [-5.929, 6.258, 11.359], [-5.926, 10.528, 11.366], [-2.988, 6.283, 11.392], [-2.973, 10.469, 11.396], [0.015, 2.129, 11.387], [0.036, 6.318, 11.392], [-2.96, 2.107, 11.394], [-5.933, 4.171, 11.46], [-5.931, 8.392, 11.375], [-2.996, 4.202, 11.451], [-2.994, 8.367, 11.425], [2.978, 8.424, 11.461], [0.038, 4.232, 11.426], [0.05, 8.402, 11.454], [-4.502, 4.129, 12.972], [-4.521, 8.383, 12.806], [-1.478, 4.273, 12.81], [-1.47, 8.344, 12.807], [-7.404, 4.213, 12.95], [1.558, 4.2, 12.817], [1.56, 8.479, 12.968], [-4.483, 6.31, 12.797], [-4.464, 10.434, 12.771], [-1.473, 6.311, 12.758], [-1.494, 10.392, 12.776], [-7.389, 6.349, 12.754], [1.53, 6.287, 12.801], [-1.453, 2.217, 12.777], [-7.476, 17.063, 14.947], [-5.301, 15.326, 15.408], [-3.19, 13.228, 14.912], [-9.862, 15.809, 15.155], [-7.874, 13.664, 15.194], [-5.637, 12.035, 14.911], [-3.492, 10.001, 15.452], [-10.252, 12.399, 14.941], [-8.234, 10.33, 15.493], [-2.908, 16.826, 14.848], [-9.483, 19.154, 15.477], [-7.374, 18.94, 17.443], [-5.208, 17.004, 17.494], [-3.049, 15.134, 17.338], [-9.786, 17.383, 17.445], [-7.641, 15.473, 17.438], [-5.485, 13.574, 17.39], [-3.32, 11.743, 17.401], [-10.058, 14.018, 17.447], [-7.918, 12.11, 17.452], [-5.758, 10.162, 17.352], [-3.598, 8.283, 17.503], [-7.499, 17.234, 19.732], [-5.342, 15.327, 19.732], [-3.184, 13.42, 19.732], [-9.926, 15.708, 19.732], [-7.769, 13.801, 19.732], [-5.612, 11.894, 19.732], [-3.454, 9.987, 19.732], [-10.196, 12.276, 19.732], [-8.039, 10.369, 19.732], [-2.915, 16.852, 19.732], [-9.657, 19.14, 19.732], [-7.364, 18.95, 22.063], [-5.207, 17.043, 22.063], [-3.05, 15.136, 22.063], [-9.792, 17.424, 22.063], [-7.634, 15.517, 22.063], [-5.477, 13.61, 22.063], [-3.319, 11.704, 22.063], [-10.061, 13.992, 22.063], [-7.904, 12.085, 22.063], [-5.746, 10.178, 22.063], [-3.589, 8.271, 22.063]]}, "run_times": ["search of a film's placings with PET-MAD (128 atoms): 77 s on 16 vCPUs (AMD EPYC).", "r²SCAN+rVV10 relaxation of a slab, 5 runs (44 to 128 atoms): 49 to 464 s each on 16 vCPUs (AMD EPYC, Intel Xeon).", "r²SCAN+rVV10 levels of a slab (128 atoms): 71 s on 16 vCPUs (AMD EPYC)."]}